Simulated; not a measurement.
{"formula": "SrCu2Ge2", "space_group": "I4/mmm", "property": "surface energy and work function", "of": {"face": "(0 0 1)", "termination": "half a plane of Sr, with Ge at 1.30 Å beneath it as cut"}, "method": {"name": "r²SCAN on a slab", "program": "dft", "known_error": "In our r²SCAN tests, work functions were 0.2 eV too low on average and up to 0.7 (37 faces of 16 crystals), and five elements' mean surface energies within 21% of measurement; compounds' are untested."}, "notes": ["The surface stress is rough: in our test on one face of a metal, it went from 0.8 to 1.9 N/m with the mesh and the thickness.", "The cut leaves half of one plane on each side, and a face that ends in a whole plane can have very different values.", "The cut breaks 22.1 Sr–Cu (3.32 Å), 22.1 Sr–Ge (3.27 Å) and 5.5 Ge–Ge (2.59 Å) bonds per nm², for the two new faces together.", "The slab is bare and stoichiometric. A learned potential (PET-OMat) chose its cut and starting positions, from which r²SCAN relaxed it. A reconstruction may have been missed, and no other thickness was tried."], "values": {"surface_energy_J_per_m2": 1.2, "work_function_eV": 2.31, "tensile_surface_stress_averaged_over_directions_N_per_m": 0.6, "outer_atoms_move_out_from_slab_middle_A": {"Sr": -0.23}}, "structure": {"cell": {"a": 4.25, "c": 10.199}, "sites": [["Sr", "2a", 0, 0, 0], ["Cu", "4d", 0, 0.5, 0.25], ["Ge", "4e", 0, 0, 0.3728]], "relaxed_in": "r²SCAN", "starting_structure": "a calculated one from the Materials Project", "slab": {"atoms": 30, "thickness_A": 15.3, "surface_cell": {"a": 4.25, "b": 8.5, "gamma": 90.0}}}, "ground_state": {"method": "r²SCAN", "program": "dft", "energy_above_hull_meV_per_atom": 0, "magnetic_order": "none"}, "notes_on_the_results": {"notes": ["Another cut of this face gives 1.14 J/m², as the mean of its two sides."]}, "run_times": {"this_property": ["The learned potential PET-OMat, first guess at the structure, which DFT may not use (5 atoms): 8 s on 4 vCPUs (AMD EPYC).", "The learned potential PET-OMat, screening and relaxations of candidate slabs, 3 runs (at most 112 atoms): from 33 s (1 face) to 2.1 min (13 faces) on 16 vCPUs (Intel Xeon), summing to 3.3 min.", "r²SCAN relaxation in a fixed cell, 5 runs (cell with vacuum): from 37 s (30 atoms, 45 k-points, 4 steps) to 90 s (40 atoms, 35 k-points, 5 steps) on 16 vCPUs (AMD EPYC), summing to 5.5 min.", "r²SCAN single point (30 atoms, 91 k-points, cell with vacuum): 5 s on one H100 GPU.", "r²SCAN single point, 2 runs (5 atoms): 59 s (2,873 k-points) and 77 s (2,275 k-points) on 4 vCPUs.", "r²SCAN single point, 7 runs: from 24 s (10 atoms, 1,183 k-points) to 1.7 min (40 atoms, 70 k-points, cell with vacuum) on 16 vCPUs (AMD EPYC), summing to 6.9 min.", "Together these used 4.4 vCPU-hours and 5 s of an H100.", "These runs were for 5 cuts of its faces together."]}}